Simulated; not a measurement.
{"formula": "CsTmS2", "space_group": "R-3m", "property": "lattice thermal conductivity", "of": {"temperature_K": 300}, "method": {"name": "the phonons' Boltzmann equation with three-phonon, four-phonon and isotope scattering, and wave-like tunnelling between branches, on forces from r²SCAN+rVV10", "program": "Our DFT code, phono3py 4.13 and FourPhonon 1.3, with our own scripts for the force constants", "known_error": "In our test of r²SCAN near 300 K on 44 crystals that are bonded in three dimensions, it lay typically 13% above single crystals' measured values and 50% above polycrystals', and one in ten was off by a factor of 2."}, "notes": ["The crystal is taken as perfectly ordered, and any mixing of its elements on one kind of site, as in a solid solution, would usually lower the conductivity, and greatly if their masses differ widely.", "The conductivity is a mean over directions, for the perfect lattice as it is at 0 K, whether or not that survives to this temperature.", "The force constants were fitted to the forces in 108 randomly displaced supercells, with Born charges found by perturbation theory in our DFT code with r²SCAN.", "The strongest bonds set the cubic forces' share, which says little of a loosely held atom.", "The carriers' medians are weighted by the heat that each mode carries, and that of the free path needn't be the product of the other two. These medians follow whichever modes still carry the heat, so more scattering can raise them.", "Branches are counted from the lowest at each wavevector.", "The phonons' mesh has 3,969 wavevectors, and a listed mode's share of the heat is that of all its equivalent wavevectors together. The modes nearest Γ also stand for the longer waves that the mesh misses, so their shares, and those of the lowest frequencies, depend on the mesh.", "Tunnelling between branches is in the conductivity, and is left out of the shares of the heat and of the medians.", "The grains' walls are taken to scatter every phonon. The values by axis within one grain have the bulk crystal's tunnelling.", "The 4f levels of Tm, which scatter phonons and hold heat in a real crystal, are left out.", "Wavevectors q are in the reciprocal axes of the conventional cell.", "Our tests of these vibrations against measurement had no crystal with a partly filled 4f shell in the core.", "The remaining notes are on the crystal's structure and ground state.", "Tm is calculated as trivalent, with its 4f electrons held in the core, so their moment and levels are left out. Its PAW file is pslibrary's, regenerated with an added f projector that was set by agreement with VASP.", "Tm's empty 4f level may really lie below the conduction band, and narrow the gap.", "The gap in r²SCAN+rVV10 is usually too narrow, unless a real 4f level lies inside it."], "caution": "Some of these results are doubtful; see the notes after them.", "values": {"conductivity_W_per_m_K": 4.3, "conductivity_by_axis_W_per_m_K": {"a": 4.8, "b": 4.8, "c": 3.1}, "isotopically_pure_conductivity_W_per_m_K": 4.3, "conductivity_in_100_nm_grains_W_per_m_K": 3.0, "conductivity_by_axis_within_one_100_nm_grain_W_per_m_K": {"a": 3.5, "b": 3.5, "c": 1.9}, "frequency_below_which_heat_is_carried_in_100_nm_grains_cm-1": {"50%": 60, "90%": 116}, "percent_of_heat_by_the_lowest_three_branches_in_100_nm_grains": 56, "lattice_thermal_diffusivity_mm2_per_s": 3.0, "isochoric_heat_capacity_MJ_per_m3_K": 1.41, "heat_carriers": {"median_free_path_nm": 29, "median_speed_km_per_s": 1.9, "median_lifetime_ps": 14, "percent_of_heat_capacity_that_carries_half_the_heat": 2.7}, "frequency_below_which_heat_is_carried_cm-1": {"50%": 50, "90%": 107}, "percent_of_heat_by_frequency_cm-1": {"0 to 20": 14, "20 to 40": 23, "40 to 60": 23, "60 to 80": 15, "80 to 100": 11, "100 to 120": 7, "120 to 140": 1, "140 to 160": 0, "160 to 180": 0, "180 to 200": 1, "over 200": 5}, "percent_of_heat_by_branch": {"1": 25, "2": 20, "3": 20, "4": 5, "5": 18, "6": 7, "7 to 12": 5}, "modes_that_carry_the_most_heat": [{"branch": 3, "at": "q = (1/21, 0, 0)", "equivalent_wavevectors": 6, "frequency_cm-1": 19, "speed_km_per_s": 4.2, "lifetime_ps": 76, "percent_of_heat": 3.3}, {"branch": 1, "at": "q = (0, 1/21, 1/3)", "equivalent_wavevectors": 6, "frequency_cm-1": 16, "speed_km_per_s": 2.6, "lifetime_ps": 150, "percent_of_heat": 2.3}, {"branch": 2, "at": "q = (1/21, 0, 1/3)", "equivalent_wavevectors": 6, "frequency_cm-1": 16, "speed_km_per_s": 2.5, "lifetime_ps": 140, "percent_of_heat": 2.1}, {"branch": 3, "at": "q = (0, 0, 1/3)", "equivalent_wavevectors": 2, "frequency_cm-1": 20, "speed_km_per_s": 4.3, "lifetime_ps": 110, "percent_of_heat": 1.9}, {"branch": 3, "at": "q = (0, 1/21, 1/3)", "equivalent_wavevectors": 6, "frequency_cm-1": 25, "speed_km_per_s": 3.9, "lifetime_ps": 43, "percent_of_heat": 1.4}, {"branch": 2, "at": "q = (1/21, 0, 0)", "equivalent_wavevectors": 6, "frequency_cm-1": 11, "speed_km_per_s": 2.5, "lifetime_ps": 86, "percent_of_heat": 1.4}, {"branch": 1, "at": "q = (1/21, 0, 1/3)", "equivalent_wavevectors": 6, "frequency_cm-1": 13, "speed_km_per_s": 1.9, "lifetime_ps": 150, "percent_of_heat": 1.2}, {"branch": 1, "at": "q = (1/21, 1/21, 1/3)", "equivalent_wavevectors": 12, "frequency_cm-1": 21, "speed_km_per_s": 2.5, "lifetime_ps": 43, "percent_of_heat": 0.9}], "heat_capacity_weighted_anharmonic_linewidth_percent_of_frequency": 1.7, "cubic_forces_at_classical_thermal_displacements_percent_of_harmonic": 20, "four_phonon_percent_of_heat_carrying_phonons_scattering": 14, "tunnelling_percent_of_conductivity": 1}, "structure": {"cell": {"a": 3.995, "c": 23.999}, "sites": [["Cs", "3a", 0, 0, 0], ["Tm", "3b", 0, 0, 0.5], ["S", "6c", 0, 0, 0.2269]], "relaxed_in": "r²SCAN+rVV10", "starting_structure": "a calculated one from the Materials Project"}, "ground_state": {"method": "r²SCAN+rVV10", "program": "our DFT code", "energy_above_hull_meV_per_atom": 0, "magnetic_order_without_4f_moments": "none"}, "notes_on_the_results": {"notes": ["The conductivity would be 23% higher without four-phonon scattering, and 6% lower in the relaxation-time approximation.", "Our own correction for the longest sound waves, which phono3py's mesh samples poorly, gives 7% of the conductivity.", "By the fitted force constants, the lowest optical mode at Γ is 59 cm⁻¹, moving the atoms mostly perpendicular to c, with 63% of its kinetic energy on Cs and 33% on Tm; and the lowest mode of the waves that double the cell, at q = (0, 0, 3/2), is 38 cm⁻¹, moving the atoms mostly perpendicular to c, with 80% of its kinetic energy on Tm and 20% on S. Under 40 cm⁻¹ the fit can be off by tens of cm⁻¹, and can hide a weak instability.", "A separate calculation of its harmonic spectrum, by frozen waves, found no imaginary mode at its own wavevectors."]}, "run_times": {"this_property": ["Drawing of randomly displaced supercells: 1 s on 4 vCPUs (AMD EPYC).", "Our DFT code, r²SCAN+rVV10 single point, 46 runs: from 8 s (24 atoms, 12 k-points) to 23 s (32 atoms, 24 k-points) on 16 vCPUs (AMD EPYC), summing to 9.2 min.", "Our DFT code, r²SCAN+rVV10 single point, 66 runs: from 11 s (16 atoms, 2×2×2 k-mesh) to 27 s (28 atoms, 8 k-points) on 4 vCPUs (AMD EPYC), summing to 19 min.", "Our DFT code, r²SCAN DFPT permittivity and Born charges with their ground state (4 atoms, 100 k-points, 240-point k-mesh for the field's response in a reduced basis, 1,600-point k-mesh for the sum of the electric susceptibility): 1.8 min on 4 vCPUs (AMD EPYC).", "phono3py and FourPhonon, phonon Boltzmann transport with three-phonon scattering and randomly sampled four-phonon processes, after a fit of force constants to given forces (4 atoms, 3,969 three-phonon q-points): 3.7 min on 16 vCPUs (Intel Xeon).", "Together these used 4.8 vCPU-hours."]}}